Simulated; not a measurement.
{"step": "CH3N(CH)CH2* → CH3N(C)CH2* + H*", "face": "Mo(110)", "about": "Part of a network of reactions for the thermal atomic layer deposition of Mo on itself. The slab was cut from the crystal at rev-vdW-DF2's lattice (a = 3.149 Å), and is 6.7 Å thick, with its lowest 50% of atoms held. In rev-vdW-DF2's tests of this slab with Cl, CO and an adatom, a finer k-mesh than the energies' moved an energy of adsorption by up to 0.03 eV (1.5%), a wider cell (where the site was the same) by 0.02 eV (0.8%), and more held layers by 0.02 eV (0.9%), where the percentages are of those energies' mean size. ", "method": "Plane-wave PAW DFT in our DFT code. rev-vdW-DF2 made the structures and vibrations, from starts that learned potentials proposed, and r²SCAN+rVV10, optB88-vdW and RPBE are single points on those structures. optB88-vdW is close kin to rev-vdW-DF2, so their agreement shows little, and RPBE has no dispersion, so it binds large fragments too weakly. A star marks what is adsorbed. Each fragment is alone in its cell on a clean face, where a film that grows is crowded and rough. Energies are electronic, with no zero-point energy unless they say so. The slab is Mo64, with its lowest 32 atoms held, in a cell of 1.12 nm² by 25 Å, with a dipole correction. Its k-mesh is 2×2 shifted for structures and 3×3 for energies, which are extrapolated from a Gaussian smearing of 0.2 eV. Each energy had a search for lower electronic states. rev-vdW-DF2's also tested for a magnet, and the other methods have spin only where it found one. Wavenumbers are with the slab held still, so by the reduced mass the stretch of a bond to one of its atoms is too low, by up to about half where that atom is much the lighter. Reactants and products are each at their lowest found, and apart, from runs that aren't among those timed here. Atoms count as bonded within 1.22 times the sum of their covalent radii plus 0.1 Å, and hollows of different stacking aren't told apart.", "search": "The learned potential PET-MAD began 18 scans and 40 guesses with the bonds half made, and refined the lowest, which it also tried at 24 other places. Another learned potential climbed from 32 copies of the lowest tops. DFT tried 2 of the lowest paths, and a lower one may exist. Moves between sites and conformers are taken to be faster than the step. One calculator jumped between all these structures, which is the likely cause of any warning on its trajectory's energy.", "known_errors": ["Against 15 barriers of small molecules on Ru, Rh, Ir and NiAl, derived from measurements (three are those of functionals that match molecular beams, one of them RPBE), the mean absolute error was 0.41 eV (46% of the mean size) in rev-vdW-DF2, 0.50 (55%) in r²SCAN+rVV10, 0.35 (39%) in optB88-vdW and 0.16 (18%) in RPBE. On average rev-vdW-DF2 put the 7 from the gas 0.56 eV (77%) too low, the 5 splittings on the surface 0.29 eV (31%) too low and the 3 recombinations 0.28 eV (22%) too high. In rev-vdW-DF2, 29 differences between them of over 0.2 eV (0.87 on average) were 58% off, and 86% had the right sign. So rev-vdW-DF2 missed our pass mark (0.2 eV and 25%, with differences under 50% off and 85% right in sign). RPBE met it. Trends between faces are barely tested. No measured case had a halogen, a precursor or a large ligand, or was on Mo or a silicide.", "A random 162 steps were searched again on PET-MAD alone, about three times as hard and from another seed. In rev-vdW-DF2 its top was over 0.1 eV lower (about 14% of a typical barrier) in 24, and that much higher in 11. Only 10 of the lower ones were converged saddles that lead to the products, and those were at most 0.5 eV lower.", "As a test of the program alone, VASP made r²SCAN+rVV10 single points on the same structures for 1099 steps of smaller fragments without spin. Its barriers differed from our DFT code's by a mean 0.004 eV (0.6% of their mean size), and by at most 0.03."], "outcome": "The top is a saddle that was converged on DFT's forces, with a negative curvature along its mode. DFT relaxations from its two sides gave the structures before and after it. Those could stop at 0.05 eV/Å, so either may be a shelf and no true minimum.", "top_above_the_reactants_eV": {"rev-vdW-DF2": 0.53, "r²SCAN+rVV10": 0.56, "optB88-vdW": 0.56, "RPBE": 0.53, "range": "0.03 eV, 6% of their mean size (0.03 eV without RPBE)"}, "reaction_energy_eV": {"rev-vdW-DF2": -0.37, "r²SCAN+rVV10": -0.41, "optB88-vdW": -0.34, "RPBE": -0.37, "range": "0.07 eV, 19% of their mean size (0.07 eV without RPBE)", "signs": "agree"}, "rates": {"about": "By transition-state theory, at kT/h over the highest in free energy of the top and the two sides, with no tunnelling, diffusion or count of equivalent paths. Where two fragments meet, a constant is per site, and is to be multiplied by both coverages. The adsorbate's atoms vibrate harmonically on a rigid slab, with imaginary modes and those under 50 cm⁻¹ raised to that, which understates the entropy of what is loosely bound.", "°C": [200, 300, 400], "forward": {"rev-vdW-DF2_zero_point_change_to_the_top_eV": -0.12, "rev-vdW-DF2_prefactor_over_the_top_at_300_°C_per_s": "7.5e+12", "log10_rate_constant_per_s": {"rev-vdW-DF2": [8.5, 9.3, 9.9], "r²SCAN+rVV10": [8.1, 9.0, 9.6], "optB88-vdW": [8.1, 9.0, 9.6], "RPBE": [8.4, 9.2, 9.8], "range": [0.4, 0.3, 0.3], "range_without_RPBE": [0.4, 0.3, 0.3]}}, "backward": {"rev-vdW-DF2_zero_point_change_to_the_top_eV": -0.03, "rev-vdW-DF2_prefactor_over_the_top_at_300_°C_per_s": "1.3e+13", "log10_rate_constant_per_s": {"rev-vdW-DF2": [3.8, 5.5, 6.7], "r²SCAN+rVV10": [3.0, 4.8, 6.1], "optB88-vdW": [3.7, 5.4, 6.6], "RPBE": [3.8, 5.4, 6.6], "range": [0.8, 0.7, 0.6], "range_without_RPBE": [0.8, 0.7, 0.6]}}}, "in_rev-vdW-DF2": {"apart": {"CH3N(CH)CH2*": "C to 2 Mo; N to 1 Mo; C to 3 Mo", "CH3N(C)CH2*": "C to 3 Mo; N to 1 Mo; C to 2 Mo; H to 1 Mo", "H*": "H to 3 Mo"}, "along_the_path": {"before": {"eV_against_the_top_on_the_structures_mesh": -0.37, "parting_C1–H2_Å": 1.17, "bonded": "C to 3 Mo; H to 1 Mo; N to 1 Mo; C to 2 Mo"}, "top": {"eV_against_the_top_on_the_structures_mesh": 0.0, "parting_C1–H2_Å": 1.66, "bonded": "C to 3 Mo; H to 1 Mo; N to 1 Mo; C to 2 Mo"}, "after": {"eV_against_the_top_on_the_structures_mesh": -0.83, "parting_C1–H2_Å": 2.79, "bonded": "C to 3 Mo; H to 3 Mo; N to 1 Mo; C to 2 Mo"}}, "at_the_top": {"bonds_to_the_slab_Å": {"C1–Mo(s)": [2.1, 2.11, 2.2], "H2–Mo(s)": [1.78], "N3–Mo(s)": [2.17], "C4–Mo(s)": [2.28, 2.46]}, "own_bonds_Å": {"C1–N3": 1.4, "N3–C4": 1.46, "N3–C7": 1.47}, "bader_charge_e": -1.18, "bader_charges_e": {"C1": -0.32, "N3": -1.08, "C4": -0.06, "C7": 0.32}, "work_function_eV": {"clean": 4.84, "with_it": 4.12}, "d_band_centre_of_the_bonded_atoms_when_clean_eV": -0.21, "largest_move_of_a_slab_atom_Å": 0.15, "wavenumbers_cm-1": "838i 119 144 189 210 265 368 379 443 494 569 579 642 822 961 1052 1071 1108 1174 1235 1351 1394 1424 1436 1689 2647 2932 2993 3010 3037", "structure_Å": "C1 0.00 0.00 1.39; H2 0.14 -1.60 1.80; N3 1.06 0.51 2.17; C4 2.34 -0.15 1.95; H5 2.28 -1.25 2.18; H6 3.14 0.30 2.55; C7 0.85 1.42 3.29; H8 -0.01 2.06 3.07; H9 1.75 2.04 3.42; H10 0.66 0.84 4.21; Mo(s) -1.33 0.97 0.08; Mo(s) -0.30 -1.62 0.08; Mo(s) 1.53 0.89 0.09; Mo(s) 2.54 -1.69 0.03"}}, "run_times": ["a search for a fragment's poses with the learned potential PET-MAD (74 atoms): 372 s on 16 vCPUs (AMD EPYC).", "a search for a step's saddles with the learned potential PET-MAD (74 atoms): 365 s on 16 vCPUs (AMD EPYC).", "rev-vdW-DF2 search for a saddle and its ends in our DFT code, with the learned potential PET-MAD choosing the steps (74 atoms): 888 s on 16 vCPUs (Intel Xeon).", "rev-vdW-DF2 relaxation of a slab in our DFT code (64 atoms): 29 s on 16 vCPUs (AMD EPYC).", "rev-vdW-DF2 single point on a slab in our DFT code, with a search for lower electronic states, 3 runs (64 to 74 atoms): 20 to 362 s each on 16 vCPUs (AMD EPYC, Intel Xeon).", "r²SCAN+rVV10 single point on a slab in our DFT code, with a search for lower electronic states, 2 runs (64 to 74 atoms): 166 to 623 s each on 16 vCPUs (AMD EPYC, Intel Xeon).", "optB88-vdW single point on a slab in our DFT code, with a search for lower electronic states, 2 runs (64 to 74 atoms): 41 to 152 s each on 16 vCPUs (AMD EPYC, Intel Xeon).", "RPBE single point on a slab in our DFT code, with a search for lower electronic states, 2 runs (64 to 74 atoms): 45 s each on 16 vCPUs (AMD EPYC).", "searches for saddles and their ends with a learned potential, and not DFT (74 atoms): 17 s on one shared H100.", "rev-vdW-DF2 force constants of an adsorbate by finite differences in our DFT code, 2 runs (74 atoms): 490 to 1,108 s each on 16 vCPUs (AMD EPYC, Intel Xeon)."]}